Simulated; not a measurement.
{"formula": "Ba2PaSb3", "space_group": "C2/m", "property": "effective masses", "method": {"name": "r²SCAN+rVV10 without spin–orbit coupling or phonons, as the bare bands' conductivity masses, averaged over each edge's carriers at 300 K", "program": "The DFT code and BoltzTraP2 26.3.1", "known_error": "We have no test on f bands, whose masses depend strongly on the functional."}, "notes": ["A carrier's mass is the harmonic mean over directions.", "The distance to the next band is the least at one k-point, among the states within 0.1 eV of the edge.", "In reality an actinide's 5f bands are much changed by spin–orbit coupling and by correlation, which are left out, so the figures for any edge that is made of them are only a rough guide.", "Coordinates of k are in the reciprocal axes of the conventional cell.", "The remaining notes are on the crystal's structure and ground state.", "Few compounds of Pa have been made, so a missing competing phase is likelier than usual.", "Without spin–orbit coupling, a narrow gap in r²SCAN+rVV10 of a compound of Sb, Te, Hg or Tl can be too wide as well as too narrow."], "structure": {"cell": {"a": 8.158, "b": 14.127, "c": 8.34, "beta": 109.15}, "sites": [["Ba", "2a", 0, 0, 0], ["Ba", "2d", 0, 0.5, 0.5], ["Ba", "4g", 0, 0.3419, 0], ["Pa", "4h", 0, 0.1682, 0.5], ["Sb", "4i", 0.2055, 0, 0.7107], ["Sb", "8j", 0.2447, 0.1825, 0.2844]], "relaxed_in": "r²SCAN+rVV10", "starting_structure": "a calculated one from the Alexandria database"}, "values": {"electron_mass_mₑ": 1.3, "electron_masses_by_direction_mₑ": {"at 8° from [101]": 0.97, "along b": 1.2, "at 6° from [10−1]": 2.0}, "electron_density_of_states_mass_mₑ": 1.4, "effective_density_of_conduction_states_at_300_K_per_cm3": 4.3e+19, "conduction_bottom_at": "zone-boundary point k = (0, 1, 0)", "distance_to_the_next_conduction_band_eV": 0.05, "hole_mass_mₑ": 1.5, "hole_masses_by_direction_mₑ": {"along [10−1]": 1.1, "along [101]": 1.6, "along b": 2.4}, "hole_density_of_states_mass_mₑ": 3.5, "effective_density_of_valence_states_at_300_K_per_cm3": 1.6e+20, "valence_top_at": "Γ", "distance_to_the_next_valence_band_eV": 0.0}, "ground_state": {"method": "r²SCAN+rVV10", "program": "dft", "energy_above_hull_meV_per_atom": 0, "magnetic_order": "none"}, "run_times": {"this_property": ["r²SCAN+rVV10 single point with band energies, 6 runs (12 atoms, 63 k-points): from 13 s (bands at 39 k-points) to 73 s (bands at 320 k-points) on 16 vCPUs, summing to 4.0 min.", "BoltzTraP2, band interpolation and Boltzmann transport (12 atoms, 17 bands, 602 irreducible k-points): 29 s on 4 vCPUs (Intel Xeon).", "Together these used 66 vCPU-minutes."]}}